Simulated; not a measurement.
{"material": "amorphous La₃₁Zr₃₁Y₂₀Ta₁₈ oxide", "nominal_atomic_percent": {"La": 10.93, "O": 64.73, "Ta": 6.35, "Y": 7.05, "Zr": 10.93}, "how_its_cells_were_made": "The learned potential PET-MAD-S 1.6 cooled 6 melts of about 99 atoms (starting temperature 4000 to 4300 K) at 87 to 260 K/ps, with its pressure corrected to DFT's, to 45% of their starting temperature, and then to 300 K in a few ps. VASP, in r²SCAN+rVV10 without spin, then relaxed each glass's atoms and volume at 0 K. Springs kept the hot anions from pairing. So fast a quench leaves more disorder than a real glass has, and the composition may really crystallise or unmix.", "cell": "Number 2 of 6. One cell's values scatter about the glass's.", "atoms_in_the_cell": {"La": 11, "O": 64, "Ta": 6, "Y": 7, "Zr": 11}, "structure": {"method": "A learned potential's quench, last relaxed in r²SCAN+rVV10 by our DFT code.", "cubic_cell_side_angstrom": 11.209, "positions_angstrom": {"La": [[5.37, 5.82, 8.71], [5.29, 0.34, 7.3], [1.24, 5.64, 7.28], [1.68, 0.64, 5.68], [10.74, 3.49, 4.75], [0.97, 1.07, 1.98], [8.89, 0.1, 5.78], [10.69, 2.35, 8.26], [11.12, 9.31, 7.86], [9.22, 5.11, 1.14], [4.1, 7.92, 4.53]], "O": [[9.41, 7.38, 0.25], [10.49, 7.74, 3.3], [7.6, 6.3, 2.28], [2.27, 4.89, 2.18], [3.46, 10.2, 6.54], [10.89, 10.01, 1.98], [4.4, 5.5, 4.52], [11.17, 9.98, 5.3], [4.73, 9.93, 3.51], [10.55, 6.93, 8.45], [11.04, 1.24, 10.63], [6.84, 10.01, 6.67], [10.75, 1.51, 6.08], [6.99, 0.48, 4.49], [0.87, 0.24, 8.09], [1.84, 10.68, 3.51], [5.69, 9.85, 8.97], [7.36, 7.29, 8.11], [8.86, 2.92, 9.97], [7.51, 4.68, 7.92], [3.24, 4.67, 10.78], [1.81, 7.93, 3.53], [8.58, 9.41, 4.34], [8.69, 0.13, 11.14], [1.38, 2.34, 3.88], [5.57, 2.98, 7.38], [1.79, 8.02, 6.57], [10.09, 5.24, 3.27], [6.17, 3.34, 3.83], [2.18, 2.28, 0.18], [3.67, 1.78, 2.37], [3.51, 4.93, 7.66], [8.2, 2.12, 7.35], [6.51, 7.9, 4.16], [9.46, 7.32, 5.96], [3.69, 2.2, 5.67], [1.58, 3.16, 7.1], [3.06, 9.92, 9.21], [4.58, 7.6, 7.16], [9.51, 1.21, 2.25], [0.57, 4.65, 9.61], [2.53, 10.44, 0.69], [4.96, 7.0, 2.28], [5.99, 3.87, 10.05], [0.25, 5.77, 0.98], [7.9, 2.92, 1.2], [3.46, 1.77, 8.68], [4.87, 7.05, 10.72], [4.92, 4.4, 1.83], [10.8, 3.19, 1.08], [1.24, 5.26, 4.8], [2.3, 7.55, 9.12], [7.78, 9.3, 1.74], [10.21, 4.52, 6.92], [5.08, 9.42, 0.73], [7.71, 9.06, 10.3], [7.55, 5.54, 4.97], [11.07, 9.25, 10.29], [6.54, 1.2, 9.28], [4.56, 0.74, 0.0], [2.32, 7.46, 0.64], [9.01, 10.06, 8.03], [6.32, 0.4, 2.0], [8.61, 2.52, 4.53]], "Ta": [[7.34, 9.15, 8.33], [3.16, 8.65, 7.68], [7.23, 2.9, 8.93], [3.49, 3.07, 7.35], [0.44, 9.3, 3.59], [9.45, 1.81, 0.43]], "Y": [[0.37, 7.11, 10.47], [7.19, 3.55, 5.85], [3.37, 3.51, 3.71], [2.06, 0.52, 9.97], [4.43, 2.86, 0.25], [6.63, 7.74, 0.8], [6.49, 10.94, 10.95]], "Zr": [[1.27, 4.09, 0.15], [3.72, 5.96, 1.06], [7.45, 1.94, 2.98], [9.51, 9.4, 0.4], [9.03, 6.1, 7.41], [6.81, 9.93, 3.45], [3.43, 8.81, 10.89], [6.04, 5.43, 3.38], [0.72, 6.15, 3.08], [8.55, 7.33, 4.17], [4.15, 11.11, 1.91]]}}, "density": {"method": "The volume that VASP's r²SCAN+rVV10 gave after the learned potential's quench.", "known_error": "It was 4% from the measured density (root mean square) in 45 oxide glasses and dense films.", "g_per_cm3": 6.21}, "thermal_conductivity": {"method": "Calculated by the harmonic theory of Allen and Feldman, in r²SCAN+rVV10 without spin, by our plane-wave PAW DFT code. That relaxed the cell's atoms again at its volume, to 0.003 eV/Å, and found its force constants by perturbation theory, at 500 eV and Γ. They were interpolated to 4×4×4 wavevectors, with the long-ranged forces of the Born charges. A mode's diffusivity sums its couplings to the others by the heat flux, and we gave that sum's delta function a Gaussian's standard deviation of 1 meV, which is four spacings of the lower half of the modes. The modes have Bose–Einstein statistics, and the structure is frozen at every temperature. Anharmonicity, the long free paths of sound waves, any electrons' heat and a film's interfaces are left out.", "known_error": "It usually reads low, and it failed its check on films. For about 55 bulk oxide glasses at room temperature, it gave a median 0.8 of the measured value, and 0.65 to 1.1 for eight in ten. About a quarter of those were measured as diffusivities, which we multiplied by our own heat capacities. For 19 oxide and nitride films the median was 0.8 too, but that range was 0.5 to 1.6, and it predicted the changes between one laboratory's films no better than assuming none. In–Zn and In–Ga–Zn oxides read 0.45 to 0.75, and no oxide of Hf or Zr could be checked. Other temperatures are nearly unchecked, and the cold values can be much lower still, as Si₃N₄'s was at 100 K.", "at_300_k_w_per_m_k": 0.812, "along_x_y_and_z_at_300_k_w_per_m_k": [0.83, 0.878, 0.727], "by_temperature_w_per_m_k": {"100 K": 0.428, "150 K": 0.58, "200 K": 0.687, "250 K": 0.761, "300 K": 0.812, "400 K": 0.874, "500 K": 0.908, "600 K": 0.927}}, "dielectric_response": {"method": "Perturbation theory in r²SCAN+rVV10 by our DFT code, on a shifted 2×2×2 mesh, with the ions' part from the harmonic modes at Γ. One soft mode can dominate that part in a cell.", "known_error": "These weren't themselves checked against measurements. In 356 oxide cells both constants were a median 2% above those of a method in VASP, whose static constant erred by about 25% against measured oxides. That one was 1.6 to 1.8 times too high for five of nine films with much La or Zr, and only 0.4 to 0.6 of the four highest measured constants, those of Nb₂O₅, SrTa₂O₆, LaLuO₃ and a bismuth borate.", "electronic_dielectric_constant": 4.29, "static_dielectric_constant": 23.0, "mean_born_charges_e": {"La": 4.22, "O": -2.5, "Ta": 5.43, "Y": 3.9, "Zr": 4.91}}, "notes_on_the_results": {"remarks": ["2 of the 6 melts showed Bragg peaks at first, and ended amorphous only when cooled again, faster."]}, "run_times": ["r²SCAN+rVV10 relaxation, perturbation theory with a field and Allen–Feldman sums in our DFT code (99 atoms): 620 s on 16 vCPUs (AMD EPYC)."]}